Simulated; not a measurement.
{"fragment": "CHCF", "formula": "C2HF", "face": "Ir(111)", "about": "Part of a network of reactions for the thermal atomic layer deposition of Ir on itself. The slab was cut from the crystal at rev-vdW-DF2's lattice (a = 3.859 Å), and is 11.1 Å thick, with its lowest 67% of atoms held. In rev-vdW-DF2's tests of this slab with Cl, CO and an adatom, a finer k-mesh than the energies' moved an energy of adsorption by up to 0.02 eV (1.0%), a wider cell (where the site was the same) by 0.05 eV (2.3%), and more held layers by 0.06 eV (2.9%), where the percentages are of those energies' mean size.", "method": "Plane-wave PAW DFT. rev-vdW-DF2 made the structures and vibrations, from starts that learned potentials proposed, and r²SCAN+rVV10, optB88-vdW and RPBE are single points on those structures. optB88-vdW is close kin to rev-vdW-DF2, so their agreement shows little, and RPBE has no dispersion, so it binds large fragments too weakly. A star marks what is adsorbed. Each fragment is alone in its cell on a clean face, where a film that grows is crowded and rough. Energies are electronic, with no zero-point energy unless they say so. The slab is Ir96, with its lowest 64 atoms held, in a cell of 1.03 nm² by 27.5 Å, with a dipole correction. Its k-mesh is 2×2 shifted for structures and 3×3 shifted for energies, which are extrapolated from a Gaussian smearing of 0.2 eV. Each energy had a search for lower electronic states. rev-vdW-DF2's also tested for a magnet, and the other methods have spin only where it found one. Free molecules and solids were relaxed in rev-vdW-DF2 too, in cells and meshes of their own, and each method has one cutoff for them and the slab. Atoms count as bonded within 1.22 times the sum of their covalent radii plus 0.1 Å, and hollows of different stacking aren't told apart. Wavenumbers are with the slab held still, so by the reduced mass the stretch of a bond to one of its atoms is too low, by up to about half where that atom is much the lighter.", "search": "The learned potential PET-MAD relaxed 112 starts, which were made by docking it at random sites. It then tried 64 changes to the lowest. Another learned potential relaxed 144 more starts. DFT relaxed 3 of the proposed structures.", "known_errors": ["Against 9 binding energies of H, O and small molecules on Ru, Rh and Ir, derived from measurements, the mean absolute error was 0.33 eV (29% of the mean size) in rev-vdW-DF2, 0.49 (43%) in r²SCAN+rVV10, 0.33 (29%) in optB88-vdW and 0.29 (25%) in RPBE. In rev-vdW-DF2, all of them were too strong. RPBE's error is mostly that of NH₃ and two alkanes, which it binds too weakly or not at all. In rev-vdW-DF2, 7 differences between them of over 0.2 eV (0.61 on average) were 25% off, and 100% had the right sign. So rev-vdW-DF2 missed our pass mark (0.2 eV and 25%, with differences under 50% off and 85% right in sign). Trends between faces are barely tested. No measured case had a halogen, a precursor or a large ligand, or was on Mo or a compound.", "A random 75 early fragments were searched again, about three times as hard and from another seed. In rev-vdW-DF2 that found a state over 0.1 eV lower (3% of a mean formation energy) in 6 of them, by at most 0.8 eV. The larger ones among them had had about 50 to 65 starts on PET-MAD, where later ones have 112."], "adsorption_energy_eV": {"reaction": "CHCF(g) → CHCF*", "rev-vdW-DF2": -3.73, "r²SCAN+rVV10": -4.12, "optB88-vdW": -3.59, "RPBE": -2.94, "range": "1.18 eV, 33% of their mean size (0.53 eV without RPBE)", "signs": "agree"}, "formation_energy_eV": {"reaction": "2 CH4(g) + HF(g) → CHCF* + 4 H2(g)", "rev-vdW-DF2": 2.2, "r²SCAN+rVV10": 2.3, "optB88-vdW": 2.26, "RPBE": 3.1, "range": "0.90 eV, 37% of their mean size (0.10 eV without RPBE)", "signs": "agree"}, "desorption": {"about": "Whole, by detailed balance with an ideal gas, assuming that every collision sticks with no barrier, on 15 sites a nm². It may react sooner. The adsorbate's atoms vibrate harmonically on a rigid slab, with imaginary modes and those under 50 cm⁻¹ raised to that, which understates the entropy of what is loosely bound.", "°C": [200, 300, 400], "rev-vdW-DF2_zero_point_change_on_adsorbing_eV": 0.07, "free_energy_of_adsorption_at_10_Pa_eV": {"rev-vdW-DF2": [-2.41, -2.15, -1.88], "r²SCAN+rVV10": [-2.8, -2.54, -2.27], "optB88-vdW": [-2.28, -2.01, -1.74], "RPBE": [-1.63, -1.36, -1.1]}, "log10_rate_constant_per_s": {"rev-vdW-DF2": [-21.6, -14.8, -10.1], "r²SCAN+rVV10": [-25.8, -18.3, -13.0], "optB88-vdW": [-20.2, -13.6, -9.0], "RPBE": [-13.3, -7.9, -4.2], "range": [12.5, 10.4, 8.8], "range_without_RPBE": [5.6, 4.7, 4.0]}}, "in_rev-vdW-DF2": {"bonded": "C to 2 Ir (×2)", "bonds_to_the_slab_Å": {"C1–Ir(s)": [2.04, 2.19], "C3–Ir(s)": [2.0, 2.27]}, "own_bonds_Å": {"C1–H2": 1.09, "C1–C3": 1.41, "C3–F4": 1.35}, "bader_charge_e": -0.35, "bader_charges_e": {"C1": -0.21, "H2": 0.09, "C3": 0.4, "F4": -0.63}, "work_function_eV": {"clean": 5.75, "with_it": 5.58}, "d_band_centre_of_the_bonded_atoms_when_clean_eV": -2.13, "largest_move_of_a_slab_atom_Å": 0.13, "wavenumbers_cm-1": "93 172 279 302 411 488 665 794 1002 1092 1275 3049", "poses_and_their_eV_above_it_on_the_structures_mesh": [["C to 2 Ir (×2)", 0.0], ["C to 3 Ir (×2)", 0.55]], "structure_Å": "C1 0.00 0.00 1.70; H2 0.00 -0.68 2.56; C3 -0.59 1.28 1.71; F4 -1.24 1.73 2.81; Ir(s) -1.53 -0.06 0.13; Ir(s) 1.25 -0.09 0.09; Ir(s) -0.17 2.36 0.09"}, "run_times": ["a search for a fragment's poses with the learned potential PET-MAD (100 atoms): 323 s on 16 vCPUs (Intel Xeon).", "relaxations with a learned potential, and not DFT (100 atoms): 18 s on one shared H100.", "rev-vdW-DF2 relaxation of a slab, 4 runs (96 to 100 atoms): 58 to 231 s each on 16 vCPUs (AMD EPYC, Intel Xeon).", "rev-vdW-DF2 single point on a slab, with a search for lower electronic states, 3 runs (96 to 100 atoms): 30 to 599 s each on 16 vCPUs (AMD EPYC).", "r²SCAN+rVV10 single point on a slab, with a search for lower electronic states, 2 runs (96 to 100 atoms): 206 to 420 s each on 16 vCPUs (AMD EPYC).", "optB88-vdW single point on a slab, with a search for lower electronic states, 2 runs (96 to 100 atoms): 52 to 89 s each on 16 vCPUs (AMD EPYC, Intel Xeon).", "RPBE single point on a slab, with a search for lower electronic states, 2 runs (96 to 100 atoms): 39 to 70 s each on 16 vCPUs (AMD EPYC).", "rev-vdW-DF2 force constants of an adsorbate by finite differences in the DFT code (100 atoms): 939 s on 16 vCPUs (Intel Xeon)."]}